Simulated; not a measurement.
{"formula": "Sr(SeH)Br", "space_group": "C2/m", "property": "effective masses", "method": {"name": "r²SCAN+rVV10 without spin–orbit coupling or phonons, as the bare bands' conductivity masses, averaged over each edge's carriers at 300 K", "program": "The DFT code and BoltzTraP2 26.3.1", "known_error": "We have no test on bands as narrow as its holes', whose masses depend strongly on the functional, and whose real carriers often hop as small polarons, while in our tests the electrons' masses of 12 semiconductors were 8% off HSE06's."}, "notes": ["The layers lie in the bc plane.", "A carrier's mass is the harmonic mean over directions.", "The distance to the next band is the least at one k-point, among the states within 0.1 eV of the edge.", "Values are capped at 50 mₑ. A heavier mass is only rough, and the interpolation's noise can make it far too light.", "Coordinates of k are in the reciprocal axes of the conventional cell.", "The remaining notes are on the crystal's structure and ground state.", "The gap in r²SCAN+rVV10 is typically 20 to 30% too narrow, by our tests."], "structure": {"cell": {"a": 12.453, "b": 4.657, "c": 8.247, "beta": 102.64}, "sites": [["Sr", "4i", 0.2307, 0, 0.2333], ["H", "4i", 0.485, 0, 0.641], ["Se", "4i", 0.3649, 0, 0.601], ["Br", "4i", 0.1268, 0, 0.8619]], "relaxed_in": "r²SCAN+rVV10", "starting_structure": "a calculated one, made by putting other elements into a structure from the Materials Project or the Crystallography Open Database and relaxing it with the learned potential PET-OMat"}, "values": {"electron_mass_mₑ": 0.62, "electron_masses_by_direction_mₑ": {"at 5° from the normal to the ab plane": 0.51, "at 5° from a": 0.69, "along b": 0.7}, "electron_mass_within_layers_mₑ": 0.59, "electron_density_of_states_mass_mₑ": 0.89, "effective_density_of_conduction_states_at_300_K_per_cm3": 2.1e+19, "conduction_bottom_at": "Γ", "distance_to_the_next_conduction_band_eV": 0.73, "hole_mass_mₑ": 3.6, "hole_masses_by_direction_mₑ": {"along b": 1.3, "along a": 14, "normal to the ab plane": "over 50"}, "hole_mass_within_layers_mₑ": 2.6, "hole_density_of_states_mass_mₑ": 7.8, "effective_density_of_valence_states_at_300_K_per_cm3": 5.5e+20, "valence_top_at": "zone-boundary point k = (1, 0, 0)", "distance_to_the_next_valence_band_eV": 0.37}, "ground_state": {"method": "r²SCAN+rVV10", "program": "dft", "energy_above_hull_meV_per_atom": 67, "magnetic_order": "none"}, "notes_on_the_results": {"notes": ["Holes, whose edge lies at the zone-boundary point k = (1, 0, 0): 1.33 mₑ along b, 14.0 along a and 280 normal to the ab plane, with a harmonic mean of 3.62. Within the layers the mass runs from 1.33 mₑ along b to 140 along c, with a harmonic mean of 2.63, or 2.59 with the heavier counted as 50. Their density-of-states mass, with all bands and valleys, is 7.84 mₑ. At the edge's own wavevector, the next band lies 0.53 eV lower. Among the states within 0.1 eV of the edge, that vertical distance falls to about 0.37 eV."]}, "run_times": {"this_property": ["r²SCAN+rVV10 single point with band energies, 2 runs (8 atoms, 45 k-points): 14 s (bands at 64 k-points) and 18 s (bands at 58 k-points) on 4 vCPUs (Intel Xeon).", "r²SCAN+rVV10 single point with band energies, 4 runs (8 atoms, 45 k-points): from 6 s (bands at 259 k-points) to 21 s (bands at 320 k-points) on 16 vCPUs, summing to 49 s.", "BoltzTraP2, band interpolation and Boltzmann transport (8 atoms, 4 bands, 631 irreducible k-points): 25 s on 4 vCPUs (AMD EPYC).", "Together these used 17 vCPU-minutes."]}}